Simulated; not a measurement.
{"formula": "Ag3PO4", "space_group": "P-43n", "property": "pair of antisites", "of": {"defect": "O and P on each other's sites", "charge": 0}, "method": {"name": "r²SCAN supercell, relaxed in a fixed cell", "program": "dft", "known_error": "It wasn't checked against measurement; in seven tests a larger cell changed it by up to 0.34 eV, and may change it by more where the two atoms aren't neighbours or leave their sites."}, "notes": ["Only the neutral defect was calculated, though in a crystal with a gap a charged one may cost less.", "The remaining notes are on the crystal's structure and ground state.", "A real form can lie above another if it is made at high pressure or temperature. DFT can also misrank two forms, as r²SCAN puts rutile above anatase, and hcp Co above bcc.", "r²SCAN puts Cu's and Ag's filled d levels too high, so such a compound's gap is typically 0.8 to 1.5 eV too narrow, and can close."], "caution": "The crystal's structure or ground state is in some doubt; see the notes after the results.", "structure": {"cell": {"a": 6.019}, "sites": [["Ag", "6c", 0.25, 0.5, 0], ["P", "2a", 0, 0, 0], ["O", "8e", 0.1488, 0.1488, 0.1488]], "relaxed_in": "r²SCAN", "starting_structure": "a measured one from the Crystallography Open Database"}, "values": {"energy_to_exchange_two_nearby_atoms_eV": null}, "ground_state": {"method": "r²SCAN", "program": "dft", "energy_above_hull_meV_per_atom": 12, "magnetic_order": "none"}, "notes_on_the_results": {"notes": ["Its energy isn't settled. Of the 18 atoms over 5.3 Å away, it moves 3 by more than the 0.5 Å that is allowed. The largest such move is Ag's 0.53 Å, so the supercell may be too small for it, or the crystal unstable. In a supercell of 64 atoms that repeats every 10.4 Å, the calculation gave 10.46 eV for the exchange of O–P (1.55 Å). The swap is set against the supercell relaxed without it, which lies 0.13 eV under the undistorted crystal. A lone swap's energy in this crystal may be very different, so nothing here counts as a value. A learned potential (PET-OMat) finds the crystal itself ready to distort, as DFT does, so DFT started from the undistorted crystal. Other minima weren't looked for, and one may be lower.", "The remaining notes are on the crystal's structure and ground state.", "The crystal lies 12 meV per atom above another structure of this formula, one built by analogy with a form of Ag₃VO₄, in space group C2/c."]}, "run_times": {"this_property": ["The learned potential PET-OMat, relaxations of a supercell with an antisite pair (64 atoms, 1 defect position): 58 s on 16 vCPUs (AMD EPYC).", "r²SCAN relaxation in a fixed cell, 2 runs (64 atoms, 3×3×3 k-mesh): 52 s (7 steps) and 1.9 min (14 steps) on 16 vCPUs.", "r²SCAN single point, 4 runs (64 atoms): from 42 s to 59 s (both of those: 3×3×3 k-mesh, spin-polarised) on 16 vCPUs, summing to 3.4 min.", "r²SCAN single point (16 atoms, 108 k-points): 7 s on 4 vCPUs (AMD EPYC).", "Together these used 1.9 vCPU-hours.", "Its runs, timed or not, include those on the perfect crystal."]}}